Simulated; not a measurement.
{"material": "amorphous Ti₀.₆Zr₀.₄O₁.₂₂N₀.₅₂ on 4H-SiC", "family": "amorphous insulators on GaN and silicon carbide", "design": {"channel": "4H-SiC", "host": "Ti", "guest": "Zr", "share": 0.4, "nitrogen": 0.3}, "what": "one periodic stack of amorphous Ti₀.₆Zr₀.₄O₁.₂₂N₀.₅₂ and 4H-SiC(0001), with two interfaces", "formula": "Ti22Zr15C120H24N22O53Si120", "method": "Quenched from the melt with the learned potential PET-MAD, and partly relaxed in r²SCAN with the channel's inner planes held. The barriers use this stack's line-up, HSE06 edges for the channel, and dielectric-dependent PBE0 edges for the vibrating glass. The channel is two mirrored halves, whose backs are capped with hydrogen and face each other across a gap.", "check_against_measurements": {"summary": "Barriers for holes were compared with 18 photoemission values from three groups, mostly of simple oxides on GaN. A change of insulator within one group's values was 0.63 eV off, against 1.03 eV for predicting no change, but among the metal oxides alone it was hardly better than predicting no change. Barriers for electrons failed the same check (1.6 eV off, no better than no change), and oxynitrides, the interface's own dipole and the other properties are unchecked.", "properties": {"barrier for holes": {"bar": "missed, with an error in a change of 0.63 eV, where 0.5 was allowed and predicting no change gives 1.03", "least_change_taken_as_resolved": "0.65 eV"}}, "failed": {"barrier for electrons": "an error in a change of 1.63 eV, against a bar of 0.50 and 1.60 for predicting no change"}}, "known_limit": "Against 12 measured cases on GaN and SiC, ten of this method's conduction edges were within about 0.8 eV, as often high as low. MgO's was about 3 eV too low, and that of an oxide of Al and Ti 1.5 eV too high. So a change in the barrier for electrons between insulators was no better than predicting none.", "caveats": ["By our own rule, a cell is partly crystallised if its cations' strongest Bragg peak is over half a perfect crystal's. Glassy ones have 0.15 to 0.4 of it, and some lie between.", "The hybrid's gaps of these glasses can miss those of real films by about 2 eV either way. Silica's is 9.9 eV against a measured 8.9 (Afanas'ev and Stesmans, 2000), and MgO's barriers on GaN are 2.3 eV for holes and 0.1 for electrons, against a measured 1.2 and 2.8 (Supardan and colleagues, 2019)."], "quench_ps": 13.8, "partly_crystallised": false, "strongest_bragg_peak_of_the_cations": 0.31, "barriers_ev": {"electrons": -0.739, "holes": 0.855}, "r2scan_gap_at_one_k_point_ev": 1.329, "largest_force_left_ev_angstrom": 0.269, "structure_from_learned_potential": {"lattice_angstrom": [[9.228, 5.328, 0.0], [-9.228, 5.328, 0.0], [0.0, 0.0, 43.413]], "sites_fractional": [["Si", 0.996, 0.4965, 0.6324], ["Si", 0.1566, 0.8274, 0.632], ["Si", 0.9951, 0.0005, 0.6313], ["Si", 0.1631, 0.3339, 0.6328], ["Si", 0.3268, 0.6712, 0.6324], ["Si", 0.3277, 0.1656, 0.6331], ["Si", 0.4949, 0.4992, 0.6314], ["Si", 0.6598, 0.8322, 0.6312], ["Si", 0.4945, 1.0, 0.6325], ["Si", 0.6638, 0.3358, 0.6305], ["Si", 0.8277, 0.6654, 0.6314], ["Si", 0.8276, 0.1638, 0.6325], ["C", 0.1603, 0.6642, 0.6167], ["C", 0.326, 0.9978, 0.6183], ["C", 0.1631, 0.1675, 0.6179], ["C", 0.328, 0.5016, 0.6179], ["C", 0.4949, 0.8335, 0.6172], ["C", 0.4943, 0.3319, 0.6173], ["C", 0.6618, 0.6659, 0.6171], ["C", 0.828, 0.9984, 0.6169], ["C", 0.6628, 0.1664, 0.6171], ["C", 0.8321, 0.5011, 0.617], ["C", 0.9944, 0.8335, 0.6173], ["C", 0.9957, 0.3301, 0.6178], ["Si", 0.1657, 0.6661, 0.5735], ["Si", 0.332, 0.9996, 0.5741], ["Si", 0.1662, 0.1671, 0.5738], ["Si", 0.332, 0.5003, 0.5738], ["Si", 0.499, 0.8333, 0.5736], ["Si", 0.4986, 0.3327, 0.5736], ["Si", 0.6658, 0.6666, 0.5734], ["Si", 0.8324, 0.9999, 0.5734], ["Si", 0.6662, 0.1664, 0.5736], ["Si", 0.8337, 0.5004, 0.5734], ["Si", 0.9991, 0.8334, 0.5735], ["Si", 0.9993, 0.3327, 0.5738], ["C", 0.1667, 0.5, 0.5589], ["C", 0.3333, 0.8333, 0.5589], ["C", 0.1667, 1.0, 0.5589], ["C", 0.3333, 0.3333, 0.5589], ["C", 0.5, 0.6667, 0.5589], ["C", 0.5, 0.1667, 0.5589], ["C", 0.6667, 0.5, 0.5589], ["C", 0.8333, 0.8333, 0.5589], ["C", 0.6667, 1.0, 0.5589], ["C", 0.8333, 0.3333, 0.5589], ["C", 0.0, 0.6667, 0.5589], ["C", 0.0, 0.1667, 0.5589], ["Si", 0.1667, 0.5, 0.5152], ["Si", 0.3333, 0.8333, 0.5152], ["Si", 0.1667, 1.0, 0.5152], ["Si", 0.3333, 0.3333, 0.5152], ["Si", 0.5, 0.6667, 0.5152], ["Si", 0.5, 0.1667, 0.5152], ["Si", 0.6667, 0.5, 0.5152], ["Si", 0.8333, 0.8333, 0.5152], ["Si", 0.6667, 1.0, 0.5152], ["Si", 0.8333, 0.3333, 0.5152], ["Si", 0.0, 0.6667, 0.5152], ["Si", 0.0, 0.1667, 0.5152], ["C", 0.1667, 0.6667, 0.5007], ["C", 0.3333, 0.0, 0.5007], ["C", 0.1667, 0.1667, 0.5007], ["C", 0.3333, 0.5, 0.5007], ["C", 0.5, 0.8333, 0.5007], ["C", 0.5, 0.3333, 0.5007], ["C", 0.6667, 0.6667, 0.5007], ["C", 0.8333, 0.0, 0.5007], ["C", 0.6667, 0.1667, 0.5007], ["C", 0.8333, 0.5, 0.5007], ["C", 0.0, 0.8333, 0.5007], ["C", 0.0, 0.3333, 0.5007], ["Si", 0.1667, 0.6667, 0.4572], ["Si", 0.3333, 0.0, 0.4572], ["Si", 0.1667, 0.1667, 0.4572], ["Si", 0.3333, 0.5, 0.4572], ["Si", 0.5, 0.8333, 0.4572], ["Si", 0.5, 0.3333, 0.4572], ["Si", 0.6667, 0.6667, 0.4572], ["Si", 0.8333, 0.0, 0.4572], ["Si", 0.6667, 0.1667, 0.4572], ["Si", 0.8333, 0.5, 0.4572], ["Si", 0.0, 0.8333, 0.4572], ["Si", 0.0, 0.3333, 0.4572], ["C", 1.0, 0.5, 0.4429], ["C", 0.1667, 0.8333, 0.4429], ["C", 0.0, 0.0, 0.4429], ["C", 0.1667, 0.3333, 0.4429], ["C", 0.3333, 0.6667, 0.4429], ["C", 0.3333, 0.1667, 0.4429], ["C", 0.5, 0.5, 0.4429], ["C", 0.6667, 0.8333, 0.4429], ["C", 0.5, 1.0, 0.4429], ["C", 0.6667, 0.3333, 0.4429], ["C", 0.8333, 0.6667, 0.4429], ["C", 0.8333, 0.1667, 0.4429], ["Si", 1.0, 0.5, 0.3992], ["Si", 0.1667, 0.8333, 0.3992], ["Si", 0.0, 0.0, 0.3992], ["Si", 0.1667, 0.3333, 0.3992], ["Si", 0.3333, 0.6667, 0.3992], ["Si", 0.3333, 0.1667, 0.3992], ["Si", 0.5, 0.5, 0.3992], ["Si", 0.6667, 0.8333, 0.3992], ["Si", 0.5, 1.0, 0.3992], ["Si", 0.6667, 0.3333, 0.3992], ["Si", 0.8333, 0.6667, 0.3992], ["Si", 0.8333, 0.1667, 0.3992], ["C", 0.1667, 0.6667, 0.3847], ["C", 0.3333, 0.0, 0.3847], ["C", 0.1667, 0.1667, 0.3847], ["C", 0.3333, 0.5, 0.3847], ["C", 0.5, 0.8333, 0.3847], ["C", 0.5, 0.3333, 0.3847], ["C", 0.6667, 0.6667, 0.3847], ["C", 0.8333, 0.0, 0.3847], ["C", 0.6667, 0.1667, 0.3847], ["C", 0.8333, 0.5, 0.3847], ["C", 0.0, 0.8333, 0.3847], ["C", 0.0, 0.3333, 0.3847], ["H", 0.1667, 0.6667, 0.3601], ["H", 0.3333, 0.0, 0.3601], ["H", 0.1667, 0.1667, 0.3601], ["H", 0.3333, 0.5, 0.3601], ["H", 0.5, 0.8333, 0.3601], ["H", 0.5, 0.3333, 0.3601], ["H", 0.6667, 0.6667, 0.3601], ["H", 0.8333, 0.0, 0.3601], ["H", 0.6667, 0.1667, 0.3601], ["H", 0.8333, 0.5, 0.3601], ["H", 0.0, 0.8333, 0.3601], ["H", 0.0, 0.3333, 0.3601], ["Si", 0.0014, 0.5047, 0.9998], ["Si", 0.1673, 0.8368, 0.0002], ["Si", 0.0039, 0.0074, 0.9999], ["Si", 0.1661, 0.3394, 0.9994], ["Si", 0.3323, 0.6697, 0.0001], ["Si", 0.3405, 0.1721, 0.0009], ["Si", 0.5029, 0.5021, 1.0], ["Si", 0.6657, 0.8346, 0.9994], ["Si", 0.4994, 0.001, 0.0007], ["Si", 0.6679, 0.3362, 0.9999], ["Si", 0.8347, 0.6693, 0.9994], ["Si", 0.8328, 0.1659, 0.9995], ["C", 0.1667, 0.6699, 0.015], ["C", 0.334, 0.002, 0.0151], ["C", 0.1712, 0.1735, 0.014], ["C", 0.3341, 0.5029, 0.0139], ["C", 0.5, 0.8349, 0.0146], ["C", 0.5029, 0.337, 0.0154], ["C", 0.6692, 0.6704, 0.0142], ["C", 0.8336, 0.0006, 0.0141], ["C", 0.6673, 0.1675, 0.0141], ["C", 0.8348, 0.5032, 0.0142], ["C", 0.0005, 0.8374, 0.0138], ["C", 0.9979, 0.335, 0.014], ["Si", 0.1666, 0.6672, 0.0581], ["Si", 0.3335, 0.0001, 0.0582], ["Si", 0.1677, 0.1683, 0.0578], ["Si", 0.3333, 0.5002, 0.0577], ["Si", 0.5, 0.8335, 0.058], ["Si", 0.5005, 0.334, 0.0583], ["Si", 0.6673, 0.6675, 0.0578], ["Si", 0.8332, 0.9998, 0.0578], ["Si", 0.6669, 0.1668, 0.0578], ["Si", 0.8336, 0.5006, 0.0578], ["Si", 0.9998, 0.8339, 0.0577], ["Si", 0.9994, 0.3336, 0.0577], ["C", 0.1667, 0.5, 0.0724], ["C", 0.3333, 0.8333, 0.0724], ["C", 0.1667, 1.0, 0.0724], ["C", 0.3333, 0.3333, 0.0724], ["C", 0.5, 0.6667, 0.0724], ["C", 0.5, 0.1667, 0.0724], ["C", 0.6667, 0.5, 0.0724], ["C", 0.8333, 0.8333, 0.0724], ["C", 0.6667, 1.0, 0.0724], ["C", 0.8333, 0.3333, 0.0724], ["C", 0.0, 0.6667, 0.0724], ["C", 0.0, 0.1667, 0.0724], ["Si", 0.1667, 0.5, 0.116], ["Si", 0.3333, 0.8333, 0.116], ["Si", 0.1667, 1.0, 0.116], ["Si", 0.3333, 0.3333, 0.116], ["Si", 0.5, 0.6667, 0.116], ["Si", 0.5, 0.1667, 0.116], ["Si", 0.6667, 0.5, 0.116], ["Si", 0.8333, 0.8333, 0.116], ["Si", 0.6667, 1.0, 0.116], ["Si", 0.8333, 0.3333, 0.116], ["Si", 0.0, 0.6667, 0.116], ["Si", 0.0, 0.1667, 0.116], ["C", 0.1667, 0.6667, 0.1305], ["C", 0.3333, 0.0, 0.1305], ["C", 0.1667, 0.1667, 0.1305], ["C", 0.3333, 0.5, 0.1305], ["C", 0.5, 0.8333, 0.1305], ["C", 0.5, 0.3333, 0.1305], ["C", 0.6667, 0.6667, 0.1305], ["C", 0.8333, 0.0, 0.1305], ["C", 0.6667, 0.1667, 0.1305], ["C", 0.8333, 0.5, 0.1305], ["C", 0.0, 0.8333, 0.1305], ["C", 0.0, 0.3333, 0.1305], ["Si", 0.1667, 0.6667, 0.174], ["Si", 0.3333, 0.0, 0.174], ["Si", 0.1667, 0.1667, 0.174], ["Si", 0.3333, 0.5, 0.174], ["Si", 0.5, 0.8333, 0.174], ["Si", 0.5, 0.3333, 0.174], ["Si", 0.6667, 0.6667, 0.174], ["Si", 0.8333, 0.0, 0.174], ["Si", 0.6667, 0.1667, 0.174], ["Si", 0.8333, 0.5, 0.174], ["Si", 0.0, 0.8333, 0.174], ["Si", 0.0, 0.3333, 0.174], ["C", 1.0, 0.5, 0.1884], ["C", 0.1667, 0.8333, 0.1884], ["C", 0.0, 0.0, 0.1884], ["C", 0.1667, 0.3333, 0.1884], ["C", 0.3333, 0.6667, 0.1884], ["C", 0.3333, 0.1667, 0.1884], ["C", 0.5, 0.5, 0.1884], ["C", 0.6667, 0.8333, 0.1884], ["C", 0.5, 1.0, 0.1884], ["C", 0.6667, 0.3333, 0.1884], ["C", 0.8333, 0.6667, 0.1884], ["C", 0.8333, 0.1667, 0.1884], ["Si", 1.0, 0.5, 0.232], ["Si", 0.1667, 0.8333, 0.232], ["Si", 0.0, 0.0, 0.232], ["Si", 0.1667, 0.3333, 0.232], ["Si", 0.3333, 0.6667, 0.232], ["Si", 0.3333, 0.1667, 0.232], ["Si", 0.5, 0.5, 0.232], ["Si", 0.6667, 0.8333, 0.232], ["Si", 0.5, 1.0, 0.232], ["Si", 0.6667, 0.3333, 0.232], ["Si", 0.8333, 0.6667, 0.232], ["Si", 0.8333, 0.1667, 0.232], ["C", 0.1667, 0.6667, 0.2465], ["C", 0.3333, 0.0, 0.2465], ["C", 0.1667, 0.1667, 0.2465], ["C", 0.3333, 0.5, 0.2465], ["C", 0.5, 0.8333, 0.2465], ["C", 0.5, 0.3333, 0.2465], ["C", 0.6667, 0.6667, 0.2465], ["C", 0.8333, 0.0, 0.2465], ["C", 0.6667, 0.1667, 0.2465], ["C", 0.8333, 0.5, 0.2465], ["C", 0.0, 0.8333, 0.2465], ["C", 0.0, 0.3333, 0.2465], ["H", 0.1667, 0.6667, 0.2712], ["H", 0.3333, 0.0, 0.2712], ["H", 0.1667, 0.1667, 0.2712], ["H", 0.3333, 0.5, 0.2712], ["H", 0.5, 0.8333, 0.2712], ["H", 0.5, 0.3333, 0.2712], ["H", 0.6667, 0.6667, 0.2712], ["H", 0.8333, 0.0, 0.2712], ["H", 0.6667, 0.1667, 0.2712], ["H", 0.8333, 0.5, 0.2712], ["H", 0.0, 0.8333, 0.2712], ["H", 0.0, 0.3333, 0.2712], ["N", 0.3197, 0.6869, 0.6727], ["Zr", 0.1755, 0.842, 0.8702], ["N", 0.8272, 0.1546, 0.6731], ["Zr", 0.917, 0.6604, 0.8052], ["O", 0.3045, 0.0231, 0.7971], ["Ti", 0.2217, 0.3519, 0.8778], ["O", 0.6623, 0.1369, 0.9148], ["O", 0.6915, 0.5483, 0.7347], ["N", 0.6274, 0.6289, 0.9092], ["O", 0.2163, 0.2432, 0.8002], ["O", 0.3743, 0.8429, 0.7846], ["O", 0.1686, 0.342, 0.6718], ["Zr", 0.7235, 0.2786, 0.8178], ["O", 0.8375, 0.3219, 0.728], ["O", 0.3169, 0.1682, 0.6709], ["O", 0.5186, 0.4068, 0.7816], ["Zr", 0.7223, 0.8537, 0.8164], ["Zr", 0.3119, 0.2039, 0.7153], ["O", 0.0384, 0.8646, 0.7851], ["O", 0.5819, 0.013, 0.7273], ["N", 0.1677, 0.8415, 0.9603], ["O", 0.8617, 0.2501, 0.7847], ["N", 0.1664, 0.686, 0.9092], ["O", 0.6506, 0.8479, 0.7715], ["O", 0.1421, 0.4977, 0.7218], ["Zr", 0.2557, 0.6394, 0.8052], ["O", 0.3388, 0.9979, 0.9115], ["O", 0.7377, 0.4398, 0.8506], ["Ti", 0.9861, 0.0125, 0.879], ["O", 0.3238, 0.5278, 0.9078], ["O", 0.4866, 0.5012, 0.6689], ["N", 0.8669, 0.0773, 0.729], ["O", 0.8574, 0.8935, 0.8521], ["O", 0.7381, 0.6884, 0.7979], ["Zr", 0.5738, 0.6318, 0.7574], ["Ti", 0.1497, 0.0415, 0.8075], ["N", 0.0256, 0.6633, 0.8468], ["O", 0.3554, 0.167, 0.9632], ["O", 0.8192, 0.6621, 0.6691], ["Zr", 0.7095, 0.06, 0.7635], ["N", 0.35, 0.8375, 0.8471], ["Ti", 0.1652, 0.5252, 0.9354], ["Zr", 0.1867, 0.0403, 0.9336], ["O", 0.5952, 0.1804, 0.7786], ["N", 0.1536, 0.1884, 0.9089], ["O", 0.0041, 0.489, 0.6702], ["O", 0.5501, 0.7316, 0.843], ["Zr", 0.3553, 0.5303, 0.6963], ["O", 0.0637, 0.1981, 0.8557], ["Ti", 0.2194, 0.8593, 0.7627], ["Zr", 0.4052, 0.701, 0.8723], ["Ti", 0.1376, 0.6647, 0.6961], ["O", 0.8729, 0.8454, 0.7236], ["O", 0.4975, 0.7099, 0.7217], ["Zr", 0.9947, 0.2928, 0.7051], ["O", 0.8406, 0.6639, 0.9611], ["O", 0.0315, 0.3659, 0.9067], ["O", 0.6599, 0.8402, 0.6696], ["Ti", 0.0016, 0.1984, 0.9305], ["O", 0.5495, 0.3236, 0.906], ["N", 0.6581, 0.331, 0.961], ["N", 0.2766, 0.8171, 0.7242], ["N", 0.521, 0.5134, 0.9612], ["Ti", 0.3266, 0.8373, 0.9357], ["N", 0.8115, 0.4589, 0.7846], ["O", 0.6509, 0.0245, 0.8154], ["N", 0.9431, 0.0427, 0.7915], ["O", 0.9032, 0.3201, 0.8434], ["O", 0.5128, 0.2386, 0.7247], ["Ti", 0.6907, 0.9963, 0.9294], ["O", 0.6681, 0.3424, 0.6679], ["Ti", 0.845, 0.6692, 0.7101], ["O", 0.8336, 0.1468, 0.9615], ["O", 0.6524, 0.8344, 0.9614], ["Ti", 0.4519, 0.9912, 0.8182], ["Ti", 0.5092, 0.6499, 0.9353], ["O", 0.9862, 0.0051, 0.6696], ["Ti", 0.6224, 0.3601, 0.7593], ["N", 0.0974, 0.6608, 0.7804], ["Ti", 0.9933, 0.0218, 0.7496], ["Ti", 0.9752, 0.4638, 0.7615], ["Zr", 0.0159, 0.247, 0.8125], ["Ti", 0.5397, 0.3302, 0.863], ["O", 0.0171, 0.5193, 0.962], ["N", 0.8573, 0.0323, 0.9084], ["N", 0.496, 0.0049, 0.6719], ["Zr", 0.943, 0.4834, 0.8739], ["O", 0.1474, 0.3499, 0.9616], ["O", 0.398, 0.5778, 0.7859], ["N", 0.3849, 0.4226, 0.7333], ["O", 0.2273, 0.5202, 0.8506], ["O", 0.4945, 0.9979, 0.9623], ["O", 0.1299, 0.7973, 0.6692], ["Ti", 0.5418, 0.1871, 0.9353], ["Ti", 0.665, 0.5085, 0.9321], ["O", 0.978, 0.6277, 0.7248], ["O", 0.1448, 0.9979, 0.8485], ["Ti", 0.8241, 0.9715, 0.6907], ["O", 0.3771, 0.3584, 0.8619], ["N", 0.0329, 0.8665, 0.9053], ["Zr", 0.6468, 0.1859, 0.6953], ["N", 0.123, 0.4299, 0.7845], ["N", 0.3221, 0.6715, 0.9604], ["O", 0.8571, 0.5366, 0.9103], ["O", 0.186, 0.0252, 0.7417], ["Ti", 0.271, 0.3863, 0.7695], ["O", 0.1286, 0.2259, 0.7362], ["Ti", 0.9989, 0.7076, 0.931], ["O", 0.5002, 0.8323, 0.9123], ["O", 0.0251, 0.0339, 0.9625], ["N", 0.5172, 0.1712, 0.8427], ["Ti", 0.4446, 0.8536, 0.7023]]}, "structure_after_r2scan": {"lattice_angstrom": [[9.228, 5.328, 0.0], [-9.228, 5.328, 0.0], [0.0, 0.0, 43.413]], "sites_fractional": [["Si", 0.9972, 0.496, 0.6318], ["Si", 0.1591, 0.8267, 0.6316], ["Si", 0.995, 0.9968, 0.6308], ["Si", 0.1642, 0.3338, 0.6321], ["Si", 0.3282, 0.6675, 0.6325], ["Si", 0.3286, 0.164, 0.6325], ["Si", 0.4953, 0.4975, 0.6314], ["Si", 0.6596, 0.8299, 0.6303], ["Si", 0.4955, 0.9979, 0.6323], ["Si", 0.6646, 0.3334, 0.6304], ["Si", 0.8289, 0.6636, 0.6308], ["Si", 0.8293, 0.1622, 0.6317], ["C", 0.1624, 0.6635, 0.6166], ["C", 0.3275, 0.9968, 0.6181], ["C", 0.1631, 0.1657, 0.6179], ["C", 0.3298, 0.5001, 0.6174], ["C", 0.4949, 0.8314, 0.6169], ["C", 0.4956, 0.3309, 0.6173], ["C", 0.6623, 0.664, 0.617], ["C", 0.8287, 0.9963, 0.6164], ["C", 0.6637, 0.1647, 0.617], ["C", 0.8323, 0.4993, 0.6168], ["C", 0.9961, 0.8314, 0.617], ["C", 0.9966, 0.3297, 0.6174], ["Si", 0.1662, 0.6659, 0.5734], ["Si", 0.3323, 0.9994, 0.574], ["Si", 0.1661, 0.1667, 0.5738], ["Si", 0.3324, 0.5002, 0.5737], ["Si", 0.4987, 0.8328, 0.5734], ["Si", 0.4989, 0.3326, 0.5736], ["Si", 0.6658, 0.6661, 0.5733], ["Si", 0.8325, 0.9995, 0.5731], ["Si", 0.6663, 0.166, 0.5735], ["Si", 0.8336, 0.5, 0.5733], ["Si", 0.9995, 0.833, 0.5734], ["Si", 0.9994, 0.3326, 0.5736], ["C", 0.1667, 0.5, 0.5589], ["C", 0.3333, 0.8333, 0.5589], ["C", 0.1667, 1.0, 0.5589], ["C", 0.3333, 0.3333, 0.5589], ["C", 0.5, 0.6667, 0.5589], ["C", 0.5, 0.1667, 0.5589], ["C", 0.6667, 0.5, 0.5589], ["C", 0.8333, 0.8333, 0.5589], ["C", 0.6667, 1.0, 0.5589], ["C", 0.8333, 0.3333, 0.5589], ["C", 0.0, 0.6667, 0.5589], ["C", 0.0, 0.1667, 0.5589], ["Si", 0.1667, 0.5, 0.5152], ["Si", 0.3333, 0.8333, 0.5152], ["Si", 0.1667, 1.0, 0.5152], ["Si", 0.3333, 0.3333, 0.5152], ["Si", 0.5, 0.6667, 0.5152], ["Si", 0.5, 0.1667, 0.5152], ["Si", 0.6667, 0.5, 0.5152], ["Si", 0.8333, 0.8333, 0.5152], ["Si", 0.6667, 1.0, 0.5152], ["Si", 0.8333, 0.3333, 0.5152], ["Si", 0.0, 0.6667, 0.5152], ["Si", 0.0, 0.1667, 0.5152], ["C", 0.1667, 0.6667, 0.5007], ["C", 0.3333, 0.0, 0.5007], ["C", 0.1667, 0.1667, 0.5007], ["C", 0.3333, 0.5, 0.5007], ["C", 0.5, 0.8333, 0.5007], ["C", 0.5, 0.3333, 0.5007], ["C", 0.6667, 0.6667, 0.5007], ["C", 0.8333, 0.0, 0.5007], ["C", 0.6667, 0.1667, 0.5007], ["C", 0.8333, 0.5, 0.5007], ["C", 0.0, 0.8333, 0.5007], ["C", 0.0, 0.3333, 0.5007], ["Si", 0.1667, 0.6667, 0.4572], ["Si", 0.3333, 0.0, 0.4572], ["Si", 0.1667, 0.1667, 0.4572], ["Si", 0.3333, 0.5, 0.4572], ["Si", 0.5, 0.8333, 0.4572], ["Si", 0.5, 0.3333, 0.4572], ["Si", 0.6667, 0.6667, 0.4572], ["Si", 0.8333, 0.0, 0.4572], ["Si", 0.6667, 0.1667, 0.4572], ["Si", 0.8333, 0.5, 0.4572], ["Si", 0.0, 0.8333, 0.4572], ["Si", 0.0, 0.3333, 0.4572], ["C", 1.0, 0.5, 0.4429], ["C", 0.1667, 0.8333, 0.4429], ["C", 0.0, 0.0, 0.4429], ["C", 0.1667, 0.3333, 0.4429], ["C", 0.3333, 0.6667, 0.4429], ["C", 0.3333, 0.1667, 0.4429], ["C", 0.5, 0.5, 0.4429], ["C", 0.6667, 0.8333, 0.4429], ["C", 0.5, 1.0, 0.4429], ["C", 0.6667, 0.3333, 0.4429], ["C", 0.8333, 0.6667, 0.4429], ["C", 0.8333, 0.1667, 0.4429], ["Si", 1.0, 0.5, 0.3992], ["Si", 0.1667, 0.8333, 0.3992], ["Si", 0.0, 0.0, 0.3992], ["Si", 0.1667, 0.3333, 0.3992], ["Si", 0.3333, 0.6667, 0.3992], ["Si", 0.3333, 0.1667, 0.3992], ["Si", 0.5, 0.5, 0.3992], ["Si", 0.6667, 0.8333, 0.3992], ["Si", 0.5, 1.0, 0.3992], ["Si", 0.6667, 0.3333, 0.3992], ["Si", 0.8333, 0.6667, 0.3992], ["Si", 0.8333, 0.1667, 0.3992], ["C", 0.1667, 0.6667, 0.3847], ["C", 0.3333, 0.0, 0.3847], ["C", 0.1667, 0.1667, 0.3847], ["C", 0.3333, 0.5, 0.3847], ["C", 0.5, 0.8333, 0.3847], ["C", 0.5, 0.3333, 0.3847], ["C", 0.6667, 0.6667, 0.3847], ["C", 0.8333, 0.0, 0.3847], ["C", 0.6667, 0.1667, 0.3847], ["C", 0.8333, 0.5, 0.3847], ["C", 0.0, 0.8333, 0.3847], ["C", 0.0, 0.3333, 0.3847], ["H", 0.1667, 0.6667, 0.3601], ["H", 0.3333, 0.0, 0.3601], ["H", 0.1667, 0.1667, 0.3601], ["H", 0.3333, 0.5, 0.3601], ["H", 0.5, 0.8333, 0.3601], ["H", 0.5, 0.3333, 0.3601], ["H", 0.6667, 0.6667, 0.3601], ["H", 0.8333, 0.0, 0.3601], ["H", 0.6667, 0.1667, 0.3601], ["H", 0.8333, 0.5, 0.3601], ["H", 0.0, 0.8333, 0.3601], ["H", 0.0, 0.3333, 0.3601], ["Si", 0.0042, 0.5035, 0.9996], ["Si", 0.1699, 0.8349, 1.0], ["Si", 0.0065, 0.0065, 0.9997], ["Si", 0.1692, 0.3381, 0.9997], ["Si", 0.3356, 0.6687, 0.0001], ["Si", 0.3431, 0.1707, 0.0007], ["Si", 0.5061, 0.5009, 0.9997], ["Si", 0.669, 0.8341, 0.9993], ["Si", 0.5023, 0.0001, 0.0007], ["Si", 0.6704, 0.3348, 0.9996], ["Si", 0.8373, 0.6679, 0.999], ["Si", 0.8359, 0.165, 0.9992], ["C", 0.1693, 0.6685, 0.0148], ["C", 0.3364, 0.001, 0.0148], ["C", 0.1736, 0.1722, 0.0138], ["C", 0.3372, 0.5018, 0.0137], ["C", 0.5031, 0.8344, 0.0144], ["C", 0.5052, 0.3357, 0.0151], ["C", 0.6719, 0.6696, 0.0139], ["C", 0.8366, 0.0002, 0.0138], ["C", 0.6703, 0.1669, 0.0137], ["C", 0.8372, 0.5022, 0.0138], ["C", 0.0028, 0.8364, 0.0133], ["C", 0.0005, 0.3341, 0.0138], ["Si", 0.1671, 0.667, 0.058], ["Si", 0.3337, 0.9998, 0.0581], ["Si", 0.1682, 0.168, 0.0577], ["Si", 0.3339, 0.5001, 0.0576], ["Si", 0.5003, 0.8333, 0.0579], ["Si", 0.5008, 0.3338, 0.0581], ["Si", 0.6679, 0.6673, 0.0576], ["Si", 0.8336, 0.9996, 0.0577], ["Si", 0.6674, 0.1666, 0.0577], ["Si", 0.8339, 0.5003, 0.0576], ["Si", 0.0, 0.8336, 0.0575], ["Si", 0.9995, 0.3333, 0.0577], ["C", 0.1667, 0.5, 0.0724], ["C", 0.3333, 0.8333, 0.0724], ["C", 0.1667, 1.0, 0.0724], ["C", 0.3333, 0.3333, 0.0724], ["C", 0.5, 0.6667, 0.0724], ["C", 0.5, 0.1667, 0.0724], ["C", 0.6667, 0.5, 0.0724], ["C", 0.8333, 0.8333, 0.0724], ["C", 0.6667, 1.0, 0.0724], ["C", 0.8333, 0.3333, 0.0724], ["C", 0.0, 0.6667, 0.0724], ["C", 0.0, 0.1667, 0.0724], ["Si", 0.1667, 0.5, 0.116], ["Si", 0.3333, 0.8333, 0.116], ["Si", 0.1667, 1.0, 0.116], ["Si", 0.3333, 0.3333, 0.116], ["Si", 0.5, 0.6667, 0.116], ["Si", 0.5, 0.1667, 0.116], ["Si", 0.6667, 0.5, 0.116], ["Si", 0.8333, 0.8333, 0.116], ["Si", 0.6667, 1.0, 0.116], ["Si", 0.8333, 0.3333, 0.116], ["Si", 0.0, 0.6667, 0.116], ["Si", 0.0, 0.1667, 0.116], ["C", 0.1667, 0.6667, 0.1305], ["C", 0.3333, 0.0, 0.1305], ["C", 0.1667, 0.1667, 0.1305], ["C", 0.3333, 0.5, 0.1305], ["C", 0.5, 0.8333, 0.1305], ["C", 0.5, 0.3333, 0.1305], ["C", 0.6667, 0.6667, 0.1305], ["C", 0.8333, 0.0, 0.1305], ["C", 0.6667, 0.1667, 0.1305], ["C", 0.8333, 0.5, 0.1305], ["C", 0.0, 0.8333, 0.1305], ["C", 0.0, 0.3333, 0.1305], ["Si", 0.1667, 0.6667, 0.174], ["Si", 0.3333, 0.0, 0.174], ["Si", 0.1667, 0.1667, 0.174], ["Si", 0.3333, 0.5, 0.174], ["Si", 0.5, 0.8333, 0.174], ["Si", 0.5, 0.3333, 0.174], ["Si", 0.6667, 0.6667, 0.174], ["Si", 0.8333, 0.0, 0.174], ["Si", 0.6667, 0.1667, 0.174], ["Si", 0.8333, 0.5, 0.174], ["Si", 0.0, 0.8333, 0.174], ["Si", 0.0, 0.3333, 0.174], ["C", 1.0, 0.5, 0.1884], ["C", 0.1667, 0.8333, 0.1884], ["C", 0.0, 0.0, 0.1884], ["C", 0.1667, 0.3333, 0.1884], ["C", 0.3333, 0.6667, 0.1884], ["C", 0.3333, 0.1667, 0.1884], ["C", 0.5, 0.5, 0.1884], ["C", 0.6667, 0.8333, 0.1884], ["C", 0.5, 1.0, 0.1884], ["C", 0.6667, 0.3333, 0.1884], ["C", 0.8333, 0.6667, 0.1884], ["C", 0.8333, 0.1667, 0.1884], ["Si", 1.0, 0.5, 0.232], ["Si", 0.1667, 0.8333, 0.232], ["Si", 0.0, 0.0, 0.232], ["Si", 0.1667, 0.3333, 0.232], ["Si", 0.3333, 0.6667, 0.232], ["Si", 0.3333, 0.1667, 0.232], ["Si", 0.5, 0.5, 0.232], ["Si", 0.6667, 0.8333, 0.232], ["Si", 0.5, 1.0, 0.232], ["Si", 0.6667, 0.3333, 0.232], ["Si", 0.8333, 0.6667, 0.232], ["Si", 0.8333, 0.1667, 0.232], ["C", 0.1667, 0.6667, 0.2465], ["C", 0.3333, 0.0, 0.2465], ["C", 0.1667, 0.1667, 0.2465], ["C", 0.3333, 0.5, 0.2465], ["C", 0.5, 0.8333, 0.2465], ["C", 0.5, 0.3333, 0.2465], ["C", 0.6667, 0.6667, 0.2465], ["C", 0.8333, 0.0, 0.2465], ["C", 0.6667, 0.1667, 0.2465], ["C", 0.8333, 0.5, 0.2465], ["C", 0.0, 0.8333, 0.2465], ["C", 0.0, 0.3333, 0.2465], ["H", 0.1667, 0.6667, 0.2712], ["H", 0.3333, 0.0, 0.2712], ["H", 0.1667, 0.1667, 0.2712], ["H", 0.3333, 0.5, 0.2712], ["H", 0.5, 0.8333, 0.2712], ["H", 0.5, 0.3333, 0.2712], ["H", 0.6667, 0.6667, 0.2712], ["H", 0.8333, 0.0, 0.2712], ["H", 0.6667, 0.1667, 0.2712], ["H", 0.8333, 0.5, 0.2712], ["H", 0.0, 0.8333, 0.2712], ["H", 0.0, 0.3333, 0.2712], ["N", 0.3216, 0.6756, 0.6732], ["Zr", 0.1874, 0.8414, 0.8701], ["N", 0.8294, 0.1481, 0.6721], ["Zr", 0.9278, 0.6514, 0.8058], ["O", 0.3195, 0.0158, 0.7955], ["Ti", 0.2372, 0.351, 0.8789], ["O", 0.6641, 0.1321, 0.9139], ["O", 0.6921, 0.535, 0.7329], ["N", 0.6314, 0.6246, 0.9085], ["O", 0.2398, 0.2326, 0.8019], ["O", 0.3934, 0.8398, 0.7848], ["O", 0.1702, 0.3467, 0.6706], ["Zr", 0.7443, 0.278, 0.8177], ["O", 0.8297, 0.2961, 0.728], ["O", 0.3213, 0.164, 0.6703], ["O", 0.5318, 0.4065, 0.7832], ["Zr", 0.7328, 0.8566, 0.8161], ["Zr", 0.3128, 0.1824, 0.7151], ["O", 0.0526, 0.8479, 0.7852], ["O", 0.5876, 0.0041, 0.7267], ["N", 0.1735, 0.839, 0.9598], ["O", 0.8919, 0.258, 0.7842], ["N", 0.1734, 0.6812, 0.909], ["O", 0.6753, 0.8628, 0.7704], ["O", 0.1291, 0.4824, 0.7236], ["Zr", 0.2833, 0.6381, 0.8059], ["O", 0.344, 0.9939, 0.9114], ["O", 0.7498, 0.4372, 0.8492], ["Ti", 0.9961, 0.0142, 0.8794], ["O", 0.3334, 0.5275, 0.9083], ["O", 0.4847, 0.4982, 0.6691], ["N", 0.8682, 0.0658, 0.7278], ["O", 0.8723, 0.9058, 0.8503], ["O", 0.7587, 0.6971, 0.7965], ["Zr", 0.6145, 0.6584, 0.7556], ["Ti", 0.1604, 0.0302, 0.8064], ["N", 0.0381, 0.6604, 0.8476], ["O", 0.3603, 0.1657, 0.9627], ["O", 0.8229, 0.661, 0.6685], ["Zr", 0.7263, 0.0723, 0.7616], ["N", 0.3631, 0.8363, 0.8473], ["Ti", 0.1711, 0.5223, 0.9362], ["Zr", 0.191, 0.0346, 0.9341], ["O", 0.6133, 0.1831, 0.7785], ["N", 0.1617, 0.1846, 0.9088], ["O", 0.0068, 0.4919, 0.6696], ["O", 0.5602, 0.7325, 0.8421], ["Zr", 0.3564, 0.5184, 0.6982], ["O", 0.0825, 0.1998, 0.8556], ["Ti", 0.2323, 0.8482, 0.7629], ["Zr", 0.4197, 0.7015, 0.873], ["Ti", 0.1404, 0.662, 0.6949], ["O", 0.8529, 0.822, 0.7256], ["O", 0.5087, 0.7026, 0.7211], ["Zr", 0.9963, 0.2782, 0.7042], ["O", 0.8451, 0.6617, 0.9604], ["O", 0.0439, 0.364, 0.9069], ["O", 0.6547, 0.8347, 0.6687], ["Ti", 0.0116, 0.1956, 0.9314], ["O", 0.5582, 0.321, 0.9054], ["N", 0.6625, 0.3284, 0.9604], ["N", 0.2848, 0.8058, 0.7244], ["N", 0.5283, 0.5119, 0.9607], ["Ti", 0.3317, 0.8347, 0.9362], ["N", 0.8261, 0.4564, 0.7832], ["O", 0.67, 0.0309, 0.8145], ["N", 0.9732, 0.0447, 0.7892], ["O", 0.9254, 0.325, 0.8428], ["O", 0.5221, 0.2355, 0.7257], ["Ti", 0.6985, 0.9974, 0.9295], ["O", 0.6707, 0.336, 0.6677], ["Ti", 0.848, 0.6592, 0.7093], ["O", 0.8385, 0.147, 0.9609], ["O", 0.6595, 0.8337, 0.9611], ["Ti", 0.4656, 0.9891, 0.8181], ["Ti", 0.5171, 0.6487, 0.9356], ["O", 0.9797, 0.9908, 0.6691], ["Ti", 0.6373, 0.3592, 0.7598], ["N", 0.1161, 0.6475, 0.7815], ["Ti", 0.9991, 0.0096, 0.7469], ["Ti", 0.0121, 0.4606, 0.7625], ["Zr", 0.0445, 0.2474, 0.8116], ["Ti", 0.5543, 0.3304, 0.8621], ["O", 0.0219, 0.5174, 0.9616], ["N", 0.8659, 0.0353, 0.9078], ["N", 0.4985, 0.9979, 0.6718], ["Zr", 0.9607, 0.4819, 0.8746], ["O", 0.1546, 0.3494, 0.9616], ["O", 0.4438, 0.5997, 0.7864], ["N", 0.3748, 0.4007, 0.7354], ["O", 0.2467, 0.5215, 0.8508], ["O", 0.4981, 0.9958, 0.9621], ["O", 0.1379, 0.7982, 0.6691], ["Ti", 0.5459, 0.1844, 0.9351], ["Ti", 0.671, 0.5059, 0.9317], ["O", 0.9888, 0.6332, 0.7242], ["O", 0.1549, 0.9912, 0.8478], ["Ti", 0.8197, 0.9651, 0.6895], ["O", 0.3927, 0.3611, 0.8619], ["N", 0.0375, 0.8622, 0.9051], ["Zr", 0.6492, 0.1821, 0.6959], ["N", 0.1652, 0.4304, 0.7849], ["N", 0.3307, 0.6703, 0.96], ["O", 0.8642, 0.5349, 0.9094], ["O", 0.1901, 0.004, 0.7412], ["Ti", 0.3383, 0.3999, 0.7763], ["O", 0.1229, 0.1878, 0.7245], ["Ti", 0.0036, 0.7035, 0.9307], ["O", 0.5097, 0.8318, 0.9124], ["O", 0.0291, 0.033, 0.9619], ["N", 0.5306, 0.1717, 0.8414], ["Ti", 0.4522, 0.8464, 0.7014]]}, "definitions": "The barrier for holes is the channel's valence edge less the insulator's, and that for electrons is the insulator's conduction edge less the channel's. By our own rule, the glass's valence edge passes over one filled level for every 20 anions, which in oxides usually puts it 0.2 to 0.7 eV under the highest, and with nitrogen can put it further. Its conduction edge passes over up to as many empty levels that are spread over fewer than ten atoms.", "run_times": ["r²SCAN and HSE06 on the channel's crystal (8 atoms): 8 s on 16 vCPUs (Intel Xeon).", "melt, quench and vibrations of the glass with PET-MAD, 6 runs (104 atoms): 2,032 to 2,480 s each on 4 vCPUs (AMD EPYC).", "r²SCAN relaxation of the glass in the DFT code, 6 runs (104 atoms): 217 to 695 s each on 16 vCPUs (Intel Xeon).", "levels of the glass in the DFT code, once with HSE06 and twice with dielectric-dependent PBE0, 6 runs (104 atoms): 443 to 701 s each on 16 vCPUs (Intel Xeon).", "melt and quench of the insulator on the channel with PET-MAD, 10 runs (280 atoms): 1,261 to 2,161 s each on 16 vCPUs (AMD EPYC).", "r²SCAN relaxation of the stack in the DFT code, 10 runs (376 atoms): 255 to 685 s each on 16 vCPUs (Intel Xeon)."]}